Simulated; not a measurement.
{"formula": "La2Ag2In", "space_group": "P4/mbm", "property": "optical response and colour of a metal", "method": {"name": "r²SCAN", "program": "dft", "known_error": "In our tests on 21 metals, its reflectance near 633 nm missed the measured one by 4 percentage points in the median, but by 19 to 28 in copper, TiN and AuAl₂, and in an earlier test by 38 in VN."}, "notes": ["The spectrum is that of independent particles, without local fields or spin–orbit coupling. The free electrons' damping isn't calculated, but taken as 0.1 eV. The transitions between bands are smeared by 0.1 eV, and their lifetimes, which would smooth peaks and dips, are left out.", "A reflectance is a flat surface's at normal incidence, and the colour is that of its mirror reflection in daylight. They and ε are means over polarisations. The film is free-standing and has that mean ε, and the sunlight is AM1.5G. The sphere is far smaller than the wavelength, and a value for a range is a mean over photon energy.", "r²SCAN puts the filled d bands of Ag too high, so any transitions from them begin too low, in a true metal by some tenths of an eV. r²SCAN misplaces the f levels of La, so the transitions from or to them are unreliable.", "The lowest plasmon is taken as the first energy at which ε₁ rises through zero with an ε₂ under 2, or under 5 if that zero is sharp. The strongest peak of energy loss can lie far higher."], "structure": {"cell": {"a": 8.141, "c": 4.115}, "sites": [["La", "4g", 0.1782, 0.6782, 0], ["Ag", "4h", 0.3774, 0.8774, 0.5], ["In", "2b", 0, 0, 0.5]], "relaxed_in": "r²SCAN", "starting_structure": "a calculated one from the Open Quantum Materials Database"}, "values": {"unscreened_plasma_energy_of_free_electrons_eV": 3.35, "least_unscreened_plasma_energy_over_polarisations_eV": 3.03, "polarisation_of_plasmon_and_onset": "along c", "lowest_plasmon_eV": 7.02, "interband_onset_eV": null, "reflectance_percent": {"450 nm": 48, "550 nm": 52, "633 nm": 54, "650 nm": 54}, "permittivity_at_633_nm": {"ε1": -3.0, "ε2": 17}, "interband_ε2": {"0.5 eV": 57, "0.75 eV": 49, "1 eV": 36, "1.25 eV": 22, "1.5 eV": 19, "2 eV": 16, "3 eV": 11, "5 eV": 4.3}, "plasmonic_quality_−ε1/ε2_at_633_nm": 0.18, "colour_CIELAB": {"L*": 77, "a*": 3, "b*": 4, "C*": 5}, "sunlight_absorbed_by_an_opaque_piece_percent": 42, "daylight_through_a_10_nm_film_percent": 32, "width_of_hyperbolic_range_eV": 0.0, "absorption_of_a_small_sphere_in_water_um2_per_um3": {"400 to 700 nm": 20, "700 to 1350 nm": 6.6}, "mean_interband_ε2_from_800_to_2500_nm": 35}, "ground_state": {"method": "r²SCAN", "program": "dft", "energy_above_hull_meV_per_atom": 16, "magnetic_order": "none"}, "notes_on_the_results": {"notes": ["The free electrons' plasma energy is 3.35 eV (3.0 across c and 3.9 along c). The plasmon is given for light polarised along c, where the crystal conducts best. That polarisation's ε₁ first rises through zero at 2.32 eV, but with an ε₂ of 9.1 that is too damped to count as a plasmon. The lowest zero that is sharp, or has little loss, is the plasmon at 7.02 eV. By axis, the lowest plasmons are: none under 8 eV across c and 7.02 eV (a zero at 2.32 eV is too damped) along c.", "For light polarised along c, the ε₂ of the transitions between bands is already over 1 at 0.3 eV, the lowest energy that is looked at, so no onset is given. A clear window, in which it stays under 1 just above the plasmon, is looked for only where the plasmon lies under 5 eV.", "At 633 nm, depending on the polarisation, it reflects 57% across c and 50% along c, a contrast of 7 points.", "The absorption of a small sphere of it in water has no strong, clear peak between 0.5 and 5 eV, but rises to 100 μm² per μm³ by 5 eV. The sphere's plasmon needs ε₁ near −3.5 and a small ε₂.", "From 2.32 eV to 3.19 eV, ε₁ is negative for one polarisation and positive for another, and that is the widest of several such stretches. But to count as hyperbolic it has to be larger in size than ε₂ in both, and no such range is 0.05 eV wide. Within that stretch it comes nearest at 2.68 eV, where ε is −3.4 + 12i across c and 5.1 + 11i along c.", "The remaining notes are on the crystal's structure and ground state.", "The crystal lies 16 meV per atom above another structure of this formula, one built by analogy with a form of Sm₂Ni₂In, in space group Cmmm."]}, "run_times": {"this_property": ["r²SCAN single point with independent-particle optics (10 atoms, 216 k-points, 199 bands, k·p interpolation between the k-points): 3.3 min on 4 vCPUs (Intel Xeon)."]}}